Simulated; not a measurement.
{"formula": "Mg6MnCrO8", "space_group": "P4/mmm", "property": "magnetic moments under pressure", "method": {"name": "r²SCAN+U (U = 1.7 eV on Mn and 1 eV on Cr), from cells of slightly less and more volume with the shape and atoms relaxed, at 0 K", "program": "dft", "known_error": "In our tests of r²SCAN on three strongly magnetic metals, the net moment's fall with pressure was within 12% of the measured one in two of them, but three times too small in YFe₂, and in 29 crystals whose d ln m/d ln V was 1 or more, another meta-GGA found no magnetic order in half, and typically differed by a factor of two in the rest."}, "notes": ["The remaining notes are on the crystal's structure and ground state.", "r²SCAN+U can choose the wrong magnetic order, or give one to a crystal that really has none."], "caution": "The crystal's structure or ground state is in some doubt; see the notes after the results.", "values": {"log_moment_slope_with_log_volume": 0.01, "hydrostatic_bulk_modulus_GPa": 165}, "structure": {"cell": {"a": 4.295, "c": 8.453}, "sites": [["Mg", "1a", 0, 0, 0], ["Mg", "1b", 0, 0, 0.5], ["Mg", "4i", 0, 0.5, 0.2525], ["Mn", "1c", 0.5, 0.5, 0], ["Cr", "1d", 0.5, 0.5, 0.5], ["O", "2e", 0, 0.5, 0.5], ["O", "2f", 0, 0.5, 0], ["O", "2g", 0, 0, 0.2497], ["O", "2h", 0.5, 0.5, 0.2547]], "relaxed_in": "r²SCAN+U (U = 1.7 eV on Mn and 1 eV on Cr)", "starting_structure": "a calculated one from the Materials Project"}, "ground_state": {"method": "r²SCAN+U", "program": "dft", "energy_above_hull_meV_per_atom": 98, "magnetic_order": "ferromagnetic"}, "notes_on_the_results": {"notes": ["With 2% less and more volume (steps of 0.02 in ln V), and the shape and atoms relaxed, in the same magnetic order, the pressure changes by +3.44 and −3.16 GPa, which is a bulk modulus of 165 GPa. Each 1% of volume changes a by 0.36% and c by 0.29%.", "The integral of the spin density's size, which is 0.57 μB per atom, changes by −0.03% when squeezed and by +0.03% when stretched, so d ln m/d ln V is 0.01. The net moment doesn't change.", "The remaining notes are on the crystal's structure and ground state.", "Another structure of this formula, one from the Materials Project in space group P4/mmm too but with its atoms arranged differently, lies 6 meV per atom below the crystal.", "The lowest calculated mixture of competing phases rests on the fitted energy of Mn, with which that metal's compounds are usually off by 0.1 eV for each of its atoms, and seldom by over 0.3. Alloys and other metal-rich compounds of Mn are left out in r²SCAN+U, and one of them might lower the mixture.", "The Cr ions lie on a symmetry axis and, by a rough count from the net moment, may have their d level partly filled, and no run started from a Jahn–Teller distortion that alternates from ion to ion. So r²SCAN+U could have missed a gap that needs such a distortion, or an order of the orbitals or charges.", "The crystal comes out as a metal with its U, which suits insulators: a U favours moments, and an order of charges or orbitals that would open a gap can be missed."]}, "run_times": {"this_property": ["r²SCAN+U relaxation in a fixed cell, 5 runs (16 atoms, 512 k-points, spin-polarised): from 23 s to 49 s (both of those: 4 steps) on 16 vCPUs, summing to 3.1 min."]}}